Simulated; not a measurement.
{"formula": "C7H10AgN3O3", "space_group": "P-1", "property": "band gap", "method": {"name": "HSE06, without phonons or spin–orbit coupling, but for the values that name the coupling", "program": "dft", "known_error": "In our tests on 80 compounds of Cu or Ag, HSE06 missed the measured gap by 0.35 eV on average, and was usually too narrow."}, "notes": ["HSE06's band edges were sought on its k-mesh, at points where the ground state's bands lie at or near their edges, and where its own levels pointed to a narrower gap. So a place that symmetry doesn't fix is usually taken from those bands, and is only rough.", "Coordinates of k are in the reciprocal axes of the conventional cell."], "structure": {"cell": {"a": 7.521, "b": 7.652, "c": 8.076, "alpha": 95.46, "beta": 110.54, "gamma": 98.13}, "sites": [["Ag", "2i", 0.1506, 0.3985, 0.079], ["C", "2i", 0.0652, 0.8472, 0.6652], ["C", "2i", 0.0744, 0.9365, 0.2108], ["C", "2i", 0.0968, 0.0956, 0.3219], ["C", "2i", 0.2457, 0.9527, 0.7607], ["C", "2i", 0.2582, 0.1105, 0.8664], ["C", "2i", 0.2461, 0.8705, 0.1943], ["C", "2i", 0.3312, 0.7564, 0.3368], ["O", "2i", 0.2146, 0.4355, 0.6536], ["O", "2i", 0.3375, 0.5951, 0.9192], ["O", "2i", 0.4834, 0.6268, 0.7312], ["N", "2i", 0.1015, 0.1635, 0.8827], ["N", "2i", 0.196, 0.5888, 0.3152], ["N", "2i", 0.3454, 0.552, 0.769], ["H", "2i", 0.0498, 0.7214, 0.5832], ["H", "2i", 0.0653, 0.613, 0.3138], ["H", "2i", 0.2065, 0.7929, 0.0614], ["H", "2i", 0.2402, 0.1738, 0.3958], ["H", "2i", 0.2494, 0.527, 0.4241], ["H", "2i", 0.3754, 0.9098, 0.7573], ["H", "2i", 0.3569, 0.9859, 0.209], ["H", "2i", 0.3703, 0.8337, 0.4702], ["H", "2i", 0.3959, 0.1977, 0.9436], ["H", "2i", 0.4633, 0.7215, 0.3264]], "relaxed_in": "r²SCAN+rVV10", "starting_structure": "a measured one from the Crystallography Open Database"}, "values": {"band_gap_eV": 3.72, "gap_type": "indirect", "valence_top_at": "Γ", "conduction_bottom_at": "near k = (0.24, 0.36, 0.04)", "least_direct_gap_eV": 3.8, "least_direct_gap_at": "Γ", "band_gap_with_spin_orbit_eV": 3.7}, "ground_state": {"method": "r²SCAN+rVV10", "program": "dft", "energy_above_hull_meV_per_atom": 353, "band_gap_eV": 2.58, "magnetic_order": "none"}, "notes_on_the_results": {"notes": ["The gap with spin–orbit coupling is HSE06's, less the 0.02 eV that the coupling takes from the gap in r²SCAN on this structure.", "The remaining notes are on the crystal's structure and ground state.", "Its volume ends 6% smaller than in the measured structure from which it began. The calculation leaves out thermal and zero-point expansion."]}, "run_times": {"this_property": ["HSE06 single point with band energies (48 atoms, 3×3×3 k-mesh, bands at 8 k-points): 28 s on 32 vCPUs (AMD EPYC).", "r²SCAN single point, 2 runs (48 atoms): 8 s (3×3×3 k-mesh) and 20 s (100 k-points) on 16 vCPUs (AMD EPYC).", "r²SCAN single point with band energies, 2 runs (48 atoms, 3×3×3 k-mesh): 11 s (bands at 15 k-points) and 20 s (bands at 117 k-points) on 16 vCPUs (AMD EPYC).", "r²SCAN+SOC single point with band energies (48 atoms, 3×3×3 k-mesh, with a search for the band edges over many further k-points): 32 s on 16 vCPUs (AMD EPYC).", "Together these used 39 vCPU-minutes.", "Of these, the runs added for a study of the band edges with spin–orbit coupling (methods run: r²SCAN, r²SCAN+SOC) used 24 vCPU-minutes.", "A calculation may also rest on runs that weren't added for it."]}}